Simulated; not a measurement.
{"formula": "YMg3Zn8", "space_group": "R3m", "property": "optical response and colour of a metal", "method": {"name": "r²SCAN", "program": "dft", "known_error": "In our tests on 21 metals, its reflectance near 633 nm missed the measured one by 4 percentage points in the median, but by 19 to 28 in copper, TiN and AuAl₂, and in an earlier test by 38 in VN."}, "notes": ["The spectrum is that of independent particles, without local fields or spin–orbit coupling. The free electrons' damping isn't calculated, but taken as 0.1 eV. The transitions between bands are smeared by 0.1 eV, and their lifetimes, which would smooth peaks and dips, are left out.", "A reflectance is a flat surface's at normal incidence, and the colour is that of its mirror reflection in daylight. They and ε are means over polarisations. The film is free-standing and has that mean ε, and the sunlight is AM1.5G. The sphere is far smaller than the wavelength, and a value for a range is a mean over photon energy. The dip is the lowest clear local minimum from 390 to 750 nm, and its place is only rough.", "The lowest plasmon is taken as the first energy at which ε₁ rises through zero with an ε₂ under 2, or under 5 if that zero is sharp. The strongest peak of energy loss can lie far higher. Over 8 eV ε₁ often grazes zero, so the plasmon can be many eV wide, and another zero could have counted. Its energy hasn't been tested against measurement."], "values": {"unscreened_plasma_energy_of_free_electrons_eV": 4.55, "least_unscreened_plasma_energy_over_polarisations_eV": 4.27, "polarisation_of_plasmon_and_onset": "none, as they are those of the mean ε", "lowest_plasmon_eV": 12.29, "interband_onset_eV": null, "reflectance_percent": {"450 nm": 74, "550 nm": 71, "633 nm": 70, "650 nm": 71}, "permittivity_at_633_nm": {"ε1": -15, "ε2": 29}, "dip_in_reflectance": {"wavelength_nm": 600, "reflectance_percent": 70}, "interband_ε2": {"0.5 eV": 140, "0.75 eV": 103, "1 eV": 63, "1.25 eV": 49, "1.5 eV": 39, "2 eV": 28, "3 eV": 12, "5 eV": 3.4}, "plasmonic_quality_−ε1/ε2_at_633_nm": 0.53, "colour_CIELAB": {"L*": 88, "a*": -1, "b*": -2, "C*": 2}, "sunlight_absorbed_by_an_opaque_piece_percent": 26, "daylight_through_a_10_nm_film_percent": 13, "width_of_hyperbolic_range_eV": 0.0, "absorption_of_a_small_sphere_in_water_um2_per_um3": {"400 to 700 nm": 9.2, "700 to 1350 nm": 2.8}, "mean_interband_ε2_from_800_to_2500_nm": 73}, "structure": {"cell": {"a": 5.217, "c": 25.751}, "sites": [["Y", "3a", 0, 0, 0], ["Mg", "3a", 0, 0, 0.1259], ["Mg", "3a", 0, 0, 0.498], ["Mg", "3a", 0, 0, 0.6199], ["Zn", "3a", 0, 0, 0.3113], ["Zn", "3a", 0, 0, 0.8124], ["Zn", "9b", 0.1654, 0.8346, 0.3973], ["Zn", "9b", 0.1669, 0.8331, 0.8934]], "relaxed_in": "r²SCAN", "starting_structure": "a calculated one from the Alexandria database"}, "ground_state": {"method": "r²SCAN", "program": "dft", "energy_above_hull_meV_per_atom": 31, "magnetic_order": "none"}, "notes_on_the_results": {"notes": ["The free electrons' plasma energy is 4.55 eV (4.7 across c and 4.3 along c). With the transitions between bands, the lowest plasmon lies at 12.29 eV, where the mean ε₁ rises through zero and ε₂, with the free electrons' part, is 0.55.", "The mean ε₂ of the transitions between bands is already over 1 at 0.3 eV, the lowest energy that is looked at, so no onset is given. A clear window, in which it stays under 1 just above the plasmon, is looked for only where the plasmon lies under 5 eV.", "The absorption of a small sphere of it in water has no strong, clear peak between 0.5 and 5 eV, but rises to 103 μm² per μm³ by 5 eV. The sphere's plasmon needs ε₁ near −3.5 and a small ε₂."]}, "run_times": {"this_property": ["r²SCAN single point with independent-particle optics (12 atoms, 338 k-points, 169-point k-mesh for the optics, 137 bands, k·p interpolation between the k-points): 58 s on 4 vCPUs (AMD EPYC)."]}}